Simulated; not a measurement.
{"formula": "SmMoO4Cl", "space_group": "C2/m", "property": "effective masses", "method": {"name": "r²SCAN without spin–orbit coupling or phonons, as the bare bands' conductivity masses, averaged over each edge's carriers at 300 K", "program": "Our DFT code and BoltzTraP2 26.3.1", "known_error": "We have no test with 4f electrons in the core, and in our tests against HSE06 with spin–orbit coupling, r²SCAN's mean masses were 8% off for the electrons of 12 semiconductors and 13% off for the holes of nine, which were mostly too light."}, "notes": ["A carrier's mass is the harmonic mean over directions.", "The distance to the next band is the least at one k-point, among the states within 0.1 eV of the edge.", "Real 4f levels, which are left out, can lie within the gap, and then take the place of a band edge.", "Values are capped at 50 mₑ. A heavier mass is only rough, and the interpolation's noise can make it far too light.", "Coordinates of k are in the reciprocal axes of the conventional cell.", "The remaining notes are on the crystal's structure and ground state.", "Sm is calculated as trivalent, with its 4f electrons held in the core, so their moment and levels are left out. Its PAW file is pslibrary's, regenerated with an added f projector that was set by agreement with VASP.", "Sm's empty 4f level may really lie below the conduction band, and narrow the gap.", "The gap in r²SCAN is usually too narrow, unless a real 4f level lies inside it."], "values": {"electron_mass_mₑ": 1.5, "electron_masses_by_direction_mₑ": {"along [10−1]": 1.2, "along b": 1.4, "at 23° from [101]": 2.0}, "electron_density_of_states_mass_mₑ": 1.5, "effective_density_of_conduction_states_at_300_K_per_cm3": 4.4e+19, "conduction_bottom_at": "zone-boundary point k = (0, 0, 0.5)", "distance_to_the_next_conduction_band_eV": 0.37, "hole_mass_mₑ": 1.8, "hole_masses_by_direction_mₑ": {"along c": 0.6, "along b": "over 50", "normal to the bc plane": "over 50"}, "hole_density_of_states_mass_mₑ": 9.9, "effective_density_of_valence_states_at_300_K_per_cm3": 7.8e+20, "valence_top_at": "Γ", "distance_to_the_next_valence_band_eV": 0.21}, "structure": {"cell": {"a": 10.383, "b": 7.38, "c": 6.918, "beta": 106.84}, "sites": [["Sm", "4i", 0.2229, 0, 0.1125], ["Mo", "4i", 0.3626, 0, 0.7324], ["O", "4i", 0.2947, 0, 0.4709], ["O", "4i", 0.4617, 0, 0.2053], ["O", "8j", 0.1969, 0.3142, 0.1513], ["Cl", "4i", 0.0104, 0, 0.7621]], "relaxed_in": "r²SCAN", "starting_structure": "a calculated one from the Materials Project"}, "ground_state": {"method": "r²SCAN", "program": "our DFT code", "energy_above_hull_meV_per_atom": 0, "magnetic_order_without_4f_moments": "none"}, "notes_on_the_results": {"notes": ["Holes, whose edge lies at Γ: 0.60 mₑ along c, 290 along b and 330 normal to the bc plane, with a harmonic mean of 1.81. Their density-of-states mass, with all bands and valleys, is 9.87 mₑ. At the edge's own wavevector, the next band lies 0.30 eV lower. Among the states within 0.1 eV of the edge, that vertical distance falls to about 0.21 eV."]}, "run_times": {"this_property": ["Our DFT code, r²SCAN single point with band energies, 5 runs (14 atoms, 45 k-points): from 6 s (bands at 72 k-points) to 15 s (bands at 320 k-points) on 16 vCPUs (AMD EPYC), summing to 63 s.", "BoltzTraP2, band interpolation and Boltzmann transport (14 atoms, 5 bands, 582 irreducible k-points): 8 s on 4 vCPUs (AMD EPYC).", "Together these used 17 vCPU-minutes."]}}